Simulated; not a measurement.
{"formula": "Au4Ga3", "space_group": "I4/mmm", "property": "orbital make-up of the electronic states", "method": {"name": "r²SCAN, with Löwdin's projections of the states", "program": "our DFT code", "known_error": "In our tests on 61 crystals, our DFT code and VASP agreed within 0.05 eV on a centre and 1 point on a share nine times in ten, but another choice of orbitals often changes a share by 10 to 60% of itself, and typically moves a centre by 0.1 eV, or by 0.3 for an early metal's d and 0.7 for a metal's p."}, "notes": ["Our DFT code projects the states on free atoms' orbitals, made orthogonal by Löwdin's method, and our own script averages over energy, so counts and shares are approximate.", "A shell's centre is the mean energy of the middle 80% of its filled states, over all its element's atoms, and its marks are the means around their 10% and 90% points. Its count includes its share of the bonds, so a formally empty shell has one too.", "Energies are from the Fermi level, and states are counted down to −12 eV, or −17 for Ga 4s and Ga 4p. A shell may have gaps between its marks, so its centre is a mean and needn't be a level. Weight in a distant band can pull a mark far out, and the centre too.", "Densities of states are of both spins, and are converged to about 5%, except beside narrow peaks and in dips. Those at the Fermi level are averaged over about 0.1 eV, so beside a steep edge they take in its tail.", "The rest of the states lies in shells that aren't named, such as most elements' outer s, or in no orbital, as between the atoms. Most metals' empty p shells aren't projected on, so their neighbours' counts and shares take in part of that weight.", "These states are calculated without spin–orbit coupling, which would split Au 5d."], "structure": {"cell": {"a": 3.611, "c": 18.641}, "sites": [["Au", "4e", 0, 0, 0.1541], ["Au", "4e", 0, 0, 0.4279], ["Ga", "2a", 0, 0, 0], ["Ga", "4e", 0, 0, 0.292]], "relaxed_in": "r²SCAN", "starting_structure": "a calculated one from the Alexandria database"}, "values": {"filled_shells": {"Au 5d": {"electrons_per_atom": 9.6, "centre_eV": -4.96, "lower_mark_eV": -6.6, "upper_mark_eV": -3.3}, "Ga 4s": {"electrons_per_atom": 1.3, "centre_eV": -6.32, "lower_mark_eV": -9.9, "upper_mark_eV": -1.1}, "Ga 4p": {"electrons_per_atom": 2.2, "centre_eV": -4.32, "lower_mark_eV": -8.5, "upper_mark_eV": -0.7}}, "states_at_the_fermi_level_per_eV_per_atom": 0.21, "mean_states_per_eV_per_atom_in_ranges_from_the_fermi_level": {"−1.5 to 0 eV": 0.31, "−0.3 to 0 eV": 0.25, "0 to 0.3 eV": 0.2, "0 to 1.5 eV": 0.25}, "shares_at_the_fermi_level_percent": {"Ga 4p": 45, "Ga 4s": 20, "Au 5d": 17, "the rest": 18}, "states_at_the_fermi_level_per_eV_per_atom_of_its_element": {"Au 5d": 0.063, "Ga 4s": 0.098, "Ga 4p": 0.22}}, "ground_state": {"method": "r²SCAN", "program": "our DFT code", "energy_above_hull_meV_per_atom": 59, "magnetic_order": "none"}, "notes_on_the_results": {"notes": ["Within 1.5 eV of the Fermi level the density of states, per eV and atom and averaged over about 0.1 eV, is highest (0.35) at the upper end of that range. Within 1.5 eV of the Fermi level it is lowest (0.20) at +0.20 eV."]}, "run_times": {"this_property": ["Our DFT code, r²SCAN single point with density of states (7 atoms, 10×10×10 k-mesh, 19×19×19 k-mesh for the density of states): 15 s on 16 vCPUs (AMD EPYC)."]}}